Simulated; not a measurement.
{"formula": "Ag3NSeO3", "space_group": "R3c", "property": "point defect", "of": {"defect": "C on O's site"}, "method": {"name": "r²SCAN supercell at one k-point, searched from several starting structures in PBEsol, corrected for its size, and set against HSE06's band edges", "program": "VASP 6.6.1, with our DFT code for the band edges and the permittivity, and pydefect 0.10.1 for the correction", "known_error": "Twenty-four acceptors' levels were 0.26 eV from measured ones on average, and mostly too deep; formation energies were 0.5 eV off for Schottky and Frenkel pairs, nearly all in halides, and a like calculation of neutral oxygen vacancies was 0.8 eV off."}, "notes": ["Charges from +2 to −2 were calculated, in a supercell of 64 atoms whose images lie 10.5 Å apart. There, at one mean-value k-point, away from Γ, VASP relaxed 21 defect structures with PBEsol, and then, with r²SCAN, the best at each charge that the defect held. A relaxation stops, often at its first step in the second functional, once it is predicted to gain under 4 meV more in the first or 8 meV in the second, and that gain is counted. One that runs out of steps may have up to 50 meV left. The size correction (after Kumagai and Oba) uses a static permittivity of 8.1 to 10.6 by axis.", "The remaining notes are on the crystal's structure and ground state.", "r²SCAN puts Cu's and Ag's filled d levels too high, so such a compound's gap is typically 0.8 to 1.5 eV too narrow, and can close."], "caution": "Some of these results are doubtful; see the notes after them.", "structure": {"cell": {"a": 8.462, "c": 11.555}, "sites": [["Ag", "18b", 0.0609, 0.2614, 0], ["N", "6a", 0, 0, 0.068], ["Se", "6a", 0, 0, 0.2174], ["O", "18b", 0.0733, 0.2086, 0.2726]], "relaxed_in": "r²SCAN", "starting_structure": "a measured one from the Crystallography Open Database"}, "values": {"host_band_gap_eV": 1.85, "stable_charges": [2, 1, 0], "transition_levels": [{"charges": "+2/+1", "above_valence_band_eV": 0.51, "below_conduction_band_eV": 1.35}, {"charges": "+1/0", "above_valence_band_eV": 1.01, "below_conduction_band_eV": 0.84}], "formation_energy_with_fermi_level_at_valence_band_top_eV": {"+2": 2.53, "+1": 3.04, "0": 4.05}, "formation_energy_with_fermi_level_in_mid_gap_eV": 3.97, "growth_for_these_energies": {"chemical_potentials_from_elements_at_0_K_eV": {"C": -2.13, "O": -0.99}, "in_equilibrium_with": ["the phases into which the crystal would decompose, in its place", "elemental Ag", "solid Ag₂SeO₃ from the Materials Project", "solid Ag₂Se from the Materials Project", "solid Ag₂CO₃ from the Materials Project"]}, "unpaired_electrons": {"+2": 0, "+1": 1, "0": 0}, "capture_of_a_carrier": {"charge_before": 0, "captures": "hole", "zero_phonon_line_eV": 1.01, "relaxation_energy_eV": 0.24, "mean_phonon_energy_meV": 49, "huang_rhys_factor": null, "classical_barrier_to_nonradiative_capture_eV": 0.61, "emission_peak_if_radiative_eV": 0.77, "emission_width_at_300_K_eV": 0.3}}, "ground_state": {"method": "r²SCAN", "program": "our DFT code", "energy_above_hull_meV_per_atom": 327, "magnetic_order": "none"}, "notes_on_the_results": {"notes": ["Aligned by the mean electrostatic potential, HSE06's valence-band top lies 0.63 eV below r²SCAN's, and its conduction-band bottom 0.30 eV above r²SCAN's, whose gap is 0.93 eV with the supercell's settings. Unless it is said below, a deep level stays put while those edges move, so its depth changes by that edge's shift.", "At a charge of 0, it has 1 O at 1.19 Å and 1 Ag at 2.04 Å, where O had 1 Se at 1.68 Å and 1 Ag at 2.18 Å (of which 1 Se is now 2.19 Å away), and lies 2.0 Å off the site, and 2 Ag atoms have moved 0.8 to 0.9 Å off their sites. At a charge of +1, with one unpaired electron and 44% of the atoms' spin on one N, one Se and one Ag, it has 1 O at 1.17 Å and 1 Ag at 2.03 Å, where O had 1 Se at 1.68 Å and 1 Ag at 2.18 Å (of which 1 Se is now 2.41 Å away), and lies 2.2 Å off the site, and 2 Ag atoms have moved 0.8 to 1.1 Å off their sites. At a charge of +2, it has 1 O at 1.15 Å and 1 Ag at 2.02 Å, where O had 1 Se at 1.68 Å and 1 Ag at 2.18 Å (of which 1 Se is now 2.72 Å away), and lies 2.6 Å off the site, and one Ag atom has moved 1.2 Å off its site.", "By these energies the crystal can't form from N₂ and O₂ at 1000 K and 1 bar (−1.03 eV for N and −1.10 eV for O), so, of the growths that its competing phases allow, the one that needs the least of those gases is taken, whether or not it is the best. These energies put the crystal 325 meV per atom above its competing phases of other formulas, so it is taken as level with them, which narrows the chemical potentials' range or fixes them.", "At a charge of 0 the defect can capture a hole from the valence-band top, which frees 1.01 eV. The atoms then move, by 3.5 amu^½ Å in mass-weighted distance, and give 0.24 eV to phonons, so the emission peaks at 0.77 eV. Of that relaxation, 0.13 eV is the correction for the cell's size, mostly for the ions' polarisation beyond it. The motion and its forces are only those within the cell. By the forces that set off that motion, the phonons' mean energy is 49 meV, and so the Huang–Rhys factor is 5.0. That makes the band 0.26 eV wide at half its height in the cold, and 0.30 eV at 300 K. The two states' parabolas cross 0.61 eV up, which is the classical barrier to capture without light. Any error in HSE06's gap passes into these energies. Stiff modes rule the phonons' mean energy, and far softer ones the atoms' motion, so that Huang–Rhys factor can't be trusted. In our tests in GaN, this method's emission peaks were 0.15 to 0.9 eV too low.", "With the Fermi level at the valence-band top, the formation energy is 7.69 eV at a charge of −1 and 10.04 eV at −2. By these runs those charges are never stable, and in a larger cell the defect may not keep them.", "No growth is in equilibrium with so unstable a crystal. Its own atoms' chemical potentials are on average 0.33 eV higher than those that are used, and one element's may be many times that, which would shift the formation energies, but not the levels.", "The level (+2/+1) lies inside r²SCAN's own valence band, and would leave the gap if it moved with that edge to HSE06's. At a charge of 0, +1 and +2 it has moved so far that it is really an interstitial beside a vacancy. Only the nearest neighbours are listed, so longer bonds may be left out."]}, "run_times": {"this_property": ["Our DFT code, r²SCAN single point (16 atoms, 50 k-points): 12 s on 4 vCPUs (AMD EPYC).", "Our DFT code, HSE06 single point (16 atoms, 80 k-points): 56 s on 16 vCPUs (AMD EPYC).", "Our DFT code, r²SCAN single point with band energies (16 atoms, 108 k-points, bands at 4 k-points): 10 s on 4 vCPUs (AMD EPYC).", "Our DFT code, r²SCAN DFPT Γ-point phonons, permittivity and Born charges with their ground state (16 atoms, 108 k-points, further k-points of its own for the field's response): 1.9 min on 16 vCPUs (AMD EPYC).", "pydefect, finite-size charge corrections, 21 runs: 2 to 4 s each on 4 vCPUs, summing to 55 s.", "Its runs, timed or not, include those on the perfect crystal, and any on an element, but not those behind its hull of competing phases."]}}